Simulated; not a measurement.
{"formula": "PbC2O4·2H2O", "space_group": "Pnma", "property": "surface energy and band edges", "of": {"face": "(0 1 0)", "termination": "2 O, with CH2 at 0.59 Å beneath it as cut"}, "method": {"name": "r²SCAN+rVV10 on a slab, with HSE06 for the band edges that are marked so", "program": "dft", "known_error": "In our tests on ten faces, ionisation energies were on average 0.4 eV off in HSE06 and 0.8 in r²SCAN, and up to 1.1 and 1.7 too low (MgO), and seven faces' affinities 0.3 and 0.4 eV off on average, and up to 0.9 and 1.2; the surface energy is untested."}, "notes": ["The band edges are the crystal's own, and leave out the face's states in the gap.", "The slab is bare and stoichiometric. A learned potential (PET-OMat) chose its cut and starting positions, from which r²SCAN+rVV10 relaxed it, with its middle held. A reconstruction may have been missed.", "The remaining notes are on the crystal's structure and ground state.", "The gap in r²SCAN+rVV10 is typically 20 to 30% too narrow, by our tests."], "caution": "Some of these results are doubtful; see the notes after them.", "structure": {"cell": {"a": 9.454, "b": 7.719, "c": 7.426}, "sites": [["Pb", "4c", 0.099, 0.25, 0.0443], ["H", "8d", 0.1034, 0.6515, 0.672], ["H", "8d", 0.1645, 0.1494, 0.4564], ["C", "8d", 0.1304, 0.6493, 0.2744], ["O", "4c", 0.1154, 0.25, 0.5052], ["O", "4c", 0.3627, 0.25, 0.2405], ["O", "8d", 0.0486, 0.5746, 0.1655], ["O", "8d", 0.2105, 0.5737, 0.3833]], "relaxed_in": "r²SCAN+rVV10", "starting_structure": "a calculated one from the Materials Project", "slab": {"atoms": 156, "thickness_A": 23.2, "surface_cell": {"a": 7.43, "b": 9.45, "gamma": 90.0}}}, "values": {"surface_energy_J_per_m2": null, "ionisation_energy_eV": 7.02, "electron_affinity_eV": 3.74, "ionisation_energy_hse06_eV": 7.58, "electron_affinity_hse06_eV": 3.26, "gap_at_face_eV": 3.15, "empty_surface_states_below_conduction_bottom_eV": 0.13, "tensile_surface_stress_averaged_over_directions_N_per_m": -0.1, "outer_atoms_move_out_from_slab_middle_A": {"O": {"least": -0.19, "greatest": -0.02}}}, "ground_state": {"method": "r²SCAN+rVV10", "program": "dft", "energy_above_hull_meV_per_atom": 55, "magnetic_order": "none"}, "notes_on_the_results": {"notes": ["Relaxed in a learned potential, the crystal would itself distort in this face's cell. That may have lowered the surface energy by up to 0.21 J/m², so it isn't given as a value. The slab's free planes may have distorted too, so its other values are less sure.", "Relaxing moves H atoms by up to 1.1 Å, so the values are of a face that has rearranged, and may no longer end as it was cut.", "Hydrogen atoms well under the face turn as it relaxes, so a thicker slab may have a lower surface energy, and a thinner slab gives 0.28 J/m².", "The cut breaks 5.7 Pb–O (2.70 Å) bonds per nm², besides 5.7 H···O (1.86 Å) hydrogen bonds, for the two new faces together.", "The values leave out spin–orbit coupling, which takes the crystal's gap from 3.28 to 3.23 eV, and can move both band edges."]}, "run_times": {"this_property": ["The learned potential PET-OMat, first guess at the structure, which DFT may not use (52 atoms): 12 s on 4 vCPUs (Intel Xeon).", "The learned potential PET-OMat, screening and relaxations of candidate slabs, 4 runs: from 7.0 min (at most 128 atoms, 1 face) to 22 min (at most 200 atoms, 4 faces) on 16 vCPUs (AMD EPYC), summing to 54 min.", "r²SCAN+rVV10 relaxation in a fixed cell, 8 runs (cell with vacuum): from 33 s (104 atoms, 9 k-points, 8 steps) to 3.1 min (156 atoms, 6 k-points, 12 steps) on 16 vCPUs, summing to 9.6 min.", "r²SCAN+rVV10 single point, 15 runs: from 7 s (52 atoms, 3×3×3 k-mesh) to 57 s (104 atoms, 9 k-points, cell with vacuum) on 16 vCPUs, summing to 5.3 min.", "r²SCAN+rVV10 single point with band energies, 5 runs: from 6 s (52 atoms, 3×3×3 k-mesh, bands at 1 k-point) to 2.4 min (156 atoms, 9 k-points, bands at 16 k-points, cell with vacuum) on 16 vCPUs, summing to 5.2 min.", "r²SCAN+rVV10 single point with band energies (52 atoms, 12 k-points, bands at 1 k-point): 12 s on 4 vCPUs (AMD EPYC).", "HSE06 single point with band energies (52 atoms, 12 k-points, bands at 1 k-point): 17 s on 16 vCPUs (AMD EPYC).", "HSE06 single point, 4 runs (104 atoms, 4 k-points, cell with vacuum): 80 s to 3.5 min each on 16 vCPUs, summing to 9.0 min.", "Together these used 22 vCPU-hours.", "These runs were for 4 cuts of its faces together."]}}